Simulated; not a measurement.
{"formula": "IrAsP", "space_group": "P2_1", "property": "Bader charges", "method": {"name": "r²SCAN, with Bader's analysis of the density", "program": "our DFT code", "known_error": "In our tests on over 100 crystals, our DFT code's and VASP's mean charges of an element differed by 0.01 e in the median, and by about 0.3 e at most, in perchlorates, where our DFT code's match a calculation with all the electrons."}, "notes": ["A Bader charge is not an oxidation state: in a salt it's usually smaller, and in an alloy it also counts how the atoms share the space.", "Our own script averages the atoms' charges, and gives any maximum of the density on a bond between two like atoms of a non-metal or metalloid to those atoms.", "The values leave out spin–orbit coupling."], "structure": {"cell": {"a": 5.934, "b": 5.947, "c": 6.034, "beta": 112.25}, "sites": [["Ir", "2a", 0.2196, 0, 0.4676], ["Ir", "2a", 0.2365, 0.5015, 0.9501], ["As", "2a", 0.1643, 0.8801, 0.0631], ["As", "2a", 0.3416, 0.3832, 0.3805], ["P", "2a", 0.162, 0.6332, 0.5663], ["P", "2a", 0.3464, 0.1274, 0.8761]], "relaxed_in": "r²SCAN", "starting_structure": "a calculated one from the Alexandria database"}, "values": {"mean_charges_e": {"Ir": -0.18, "As": 0.17, "P": 0.02}, "mean_basin_volumes_Å3": {"Ir": 17.3, "As": 16.7, "P": 15.3}}, "ground_state": {"method": "r²SCAN", "program": "our DFT code", "energy_above_hull_meV_per_atom": 37, "magnetic_order": "none"}, "notes_on_the_results": {"notes": ["The remaining notes are on the crystal's structure and ground state.", "The crystal lies 37 meV per atom above another structure of this formula, one from Alexandria in space group P2_1/c.", "At its size, the gap in r²SCAN is typically 20 to 40% too narrow, by our tests, and can be under half the real one."]}, "run_times": {"this_property": ["Our DFT code, r²SCAN single point with Bader charges (12 atoms, 192 k-points): 46 s on 4 vCPUs (AMD EPYC)."]}}